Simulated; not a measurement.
{"formula": "CuGeO3", "space_group": "Pmma", "property": "relaxed structure and formation energy", "method": {"name": "r²SCAN+rVV10", "program": "our DFT code", "known_error": "On layered crystals in our tests, it missed measured formation enthalpies by 0.08 eV per atom and volumes by 1.9% on average. Its competing phases and elements may have used one too. Put on one zero, their energies agreed within 0.13 meV per atom in nine of ten, but about one magnetic run in fifty ended in another state."}, "notes": ["The hull is built from a list of measured and predicted phases of these elements, in the same method. Most of those were relaxed by a learned potential and then loosely by DFT, which in a few left the potential's cell as it was.", "In our tests the cohesive energies of 22 transition metals missed by 0.4 eV per atom on average, and a compound carries its elements' errors in proportion.", "A label such as O1 counts that element's sites, in the structure's order.", "The formation energy is relative to fcc Cu, diamond Ge and O₂ molecules.", "Its gap is called direct or indirect in the zone of the magnetic cell, which is twice as large as the crystal's primitive cell and folds its bands.", "Without a U, the gap in r²SCAN+rVV10 of a compound with moments on an open d shell can be several times too narrow.", "r²SCAN+rVV10 can choose the wrong magnetic order, or give one to a crystal that really has none."], "values": {"formation_energy_eV_per_atom": -1.402, "energy_above_hull_meV_per_atom": 61, "cohesive_energy_eV_per_atom": 4.75, "band_gap_eV": 1.65, "gap_is_direct": false, "least_direct_gap_eV": 1.96, "density_g_per_cm3": 5.23, "volume_Å3_per_atom": 11.69, "magnetic_order": "antiferromagnetic", "kind_of_order_is_decided_in_this_method": true, "net_moment_μB_per_formula_unit": 0.0, "dimensions_of_bonding": 3, "is_polar": false, "nearest_neighbours_Å": {"Ge–O": 1.75, "Cu–O": 1.93}, "neighbours": {"Cu": "6 O (4 at 1.93 and 2 at 2.69 Å) [CuO₄ square, angles 80 to 100°]", "Ge": "4 O (2 at 1.75 and 2 at 1.78 Å) [GeO₄ tetrahedron]", "O1": "2 Ge at 1.78 Å (112° apart) and 2 Cu at 2.69 Å", "O2": "1 Ge at 1.75 Å and 2 Cu at 1.93 Å"}, "shortest_distances_of_other_pairs_Å": {"Cu–Cu": 2.95, "Ge–Ge": 2.95, "Cu–Ge": 3.28}, "lowest_mixture_of_other_formulas": [{"formula": "GeO2", "space_group": "P4_2/mnm", "share_of_atoms": 0.6, "formation_energy_eV_per_atom": -1.903, "structure_is_from": "the Materials Project"}, {"formula": "CuO", "space_group": "C2/c", "share_of_atoms": 0.4, "formation_energy_eV_per_atom": -0.803, "structure_is_from": "the Materials Project"}], "energy_above_that_mixture_meV_per_atom": 61}, "measured": ["Measured at an unlisted temperature: a = 8.470 Å, b = 2.941 Å and c = 4.810 Å (Monatshefte für Chemie 98, 1352, 1967; COD 1539510). The relaxed volume is 2.5% smaller. In the measured cell, the relaxed fractional coordinates put every atom within 0.06 Å of its measured place.", "The measured optical gap is about 3.5 eV, at an unstated temperature, from the absorption edge, taken here to be of the form with space group Pmma (quoted by Otto, arXiv:1705.00526, 2017).", "Measurements find no magnetic order, by magnetic susceptibility, on a single crystal (with a spin-Peierls singlet ground state; Chen et al., Nature Communications, 2021).", "The measured pressure of the first change of structure is about 6 GPa, to a phase believed to be monoclinic, by Raman scattering, on a single crystal (van Loosdrecht et al., arXiv:cond-mat/9612167, 1996).", "The measured melting point is 1446 K (quoted by Denisov et al., 2013).", "The measured highest Raman-active phonon that isn't an LO mode is 880 cm⁻¹, at room temperature, by Raman spectroscopy, on a powder (Meibohm et al., arXiv:0903.3901, 2009).", "The measured elastic constant C₃₃ is 74 GPa, by ultrasound (quoted by Werner et al., arXiv:cond-mat/9810038, 1998). In this crystal's measurements the axes have been renamed where needed, so that they should be the calculated cell's. The papers may name them otherwise.", "Measured: band gap 3.5 eV (orthorhombic chain germanate, optical absorption).", "Measured on Cu6Ge6O18 (dehydrated dioptase type, R-3): band gap 3.47 eV (powder, 300 K, UV-VIS reflectance).", "Measured: density 5.1 g/cm³ (300 K).", "Measured: density 5.11 g/cm³.", "Measured: volume 11.95 Å³/atom (diffraction)."], "structure": {"cell": {"a": 8.23, "b": 2.947, "c": 4.819}, "sites": [["Cu", "2a", 0, 0, 0], ["Ge", "2f", 0.25, 0.5, 0.4337], ["O", "2e", 0.25, 0, 0.6403], ["O", "4j", 0.0776, 0.5, 0.2222]], "relaxed_in": "r²SCAN+rVV10", "before_relaxation": {"source": "a calculated one from the Materials Project", "space_group": "Pmna", "cell": {"a": 5.963, "b": 5.025, "c": 8.253}, "sites": [["Cu", "4e", 0.2491, 0, 0], ["Ge", "4h", 0, 0.4224, 0.2585], ["O", "4g", 0.25, 0.6227, 0.25], ["O", "4h", 0, 0.2105, 0.0873], ["O", "4h", 0, 0.2302, 0.4383]]}}, "notes_on_the_results": {"notes": ["DFT reaches this structure both by itself and after a learned potential has taken the relaxation's first steps. No distortion of lower symmetry was looked for, except any that an order of spins or orbitals brings, so the crystal may be unstable against one.", "The crystal's relaxation began in space group Pmna with 20 atoms in the primitive cell, and ended within 0.03 Å of the higher symmetry of space group Pmma.", "Through its 6 O, Cu shares edges with 2 Cu, and corners with 2 Cu (Cu–O–Cu 100°) and 8 Ge. Through its 4 O, Ge shares corners with 8 Cu and 2 Ge (Ge–O–Ge 112°).", "The strongest bonds, judged by their lengths, form layers, but the longer bonds between those, of which the shortest is Cu–O at 2.69 Å, add up to enough for the network to count as three-dimensional. They wouldn't if all were about 0.1 Å longer, so calling it three-dimensional says little about how firmly the layers hold.", "An estimate puts this formula's other structure higher. It rests on a stored DFT result in VASP's r²SCAN+rVV10, shifted by a fit to the scale of our DFT code's r²SCAN+rVV10. Only the shift depends on a structure that a learned potential relaxed."]}, "run_times": {"relaxation_and_ground_state": ["The learned potential PET-MAD, first guess at the structure, which DFT may not use (20 atoms): 11 s on 4 vCPUs (Intel Xeon).", "Our DFT code, r²SCAN+rVV10 single point, 10 runs (20 atoms): from 7 s to 26 s (both of those: 54 k-points, spin-polarised, light settings) on 4 vCPUs (AMD EPYC), summing to 2.5 min.", "Our DFT code, r²SCAN+rVV10 single point, 16 runs (spin-polarised, light settings): from 9 s (20 atoms, 54 k-points) to 18 s (40 atoms, 24 k-points) on 16 vCPUs (AMD EPYC), summing to 3.6 min.", "Our DFT code, r²SCAN+rVV10 relaxation, 5 runs (20 atoms, spin-polarised): from 13 s (24 k-points, 6 steps) to 30 s (54 k-points, 8 steps) on 16 vCPUs (AMD EPYC), summing to 96 s.", "Our DFT code, r²SCAN+rVV10 single point with band energies, 3 runs (20 atoms, 180 k-points, spin-polarised): from 16 s (bands at 20 k-points) to 19 s (bands at 71 k-points) on 16 vCPUs (AMD EPYC), summing to 53 s.", "Together these used 1.8 vCPU-hours."]}}